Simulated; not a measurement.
{"formula": "Y5V2O12", "space_group": "C2/m", "property": "Bader charges", "method": {"name": "r²SCAN+U (U = 1 eV on V), with Bader's analysis of the density", "program": "our DFT code", "known_error": "In our tests on over 100 crystals, our DFT code's and VASP's mean charges of an element differed by 0.01 e in the median, and by about 0.3 e at most, in perchlorates, where our DFT code's match a calculation with all the electrons."}, "notes": ["Sites are numbered by element in the order of the structure's list, and are given only where an element's atoms differ by 0.05 e or more.", "A Bader charge is not an oxidation state: in a salt it's usually smaller, and in an alloy it also counts how the atoms share the space.", "Our own script averages the atoms' charges, and gives any maximum of the density on a bond between two like atoms of a non-metal or metalloid to those atoms.", "The remaining notes are on the crystal's structure and ground state.", "r²SCAN+U can choose the wrong magnetic order, or give one to a crystal that really has none.", "A U can give moments to a compound with one d electron that really has none, as it does the metal SrVO₃, and VO₂, whose ions really pair."], "caution": "The crystal's structure or ground state is in some doubt; see the notes after the results.", "structure": {"cell": {"a": 12.128, "b": 5.733, "c": 7.27, "beta": 107.52}, "sites": [["Y", "2a", 0, 0, 0], ["Y", "4i", 0.3068, 0, 0.1421], ["Y", "4i", 0.3113, 0, 0.6699], ["V", "4h", 0, 0.2318, 0.5], ["O", "4i", 0.001, 0, 0.6844], ["O", "4i", 0.4997, 0, 0.323], ["O", "8j", 0.1537, 0.2504, 0.0766], ["O", "8j", 0.1582, 0.2572, 0.5781]], "relaxed_in": "r²SCAN+U (U = 1 eV on V)", "starting_structure": "a calculated one from the Alexandria database"}, "values": {"mean_charges_e": {"Y": 2.25, "V": 2.29, "O": -1.32}, "charges_of_unlike_sites_e": {"Y1": 2.28, "Y2": 2.23, "Y3": 2.25, "O1": -1.18, "O2": -1.28, "O3": -1.45, "O4": -1.27}, "mean_basin_volumes_Å3": {"Y": 12.4, "V": 6.4, "O": 13.9}}, "ground_state": {"method": "r²SCAN+U", "program": "our DFT code", "energy_above_hull_meV_per_atom": 11, "magnetic_order": "antiferromagnetic", "kind_of_order_is_decided_in_this_method": false}, "notes_on_the_results": {"notes": ["The remaining notes are on the crystal's structure and ground state.", "The magnetic order is undecided, since the lowest states are too close to rank with confidence.", "The gap depends on the order: in r²SCAN+U and on the same k-points, another state, with a net moment of 1.0 μB per formula unit, has a gap that is 0.13 eV narrower."]}, "run_times": {"this_property": ["Our DFT code, r²SCAN+U single point with Bader charges (38 atoms, 200 k-points, spin-polarised): 3.8 min on 16 vCPUs (Intel Xeon)."]}}